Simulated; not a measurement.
{"formula": "Na5Nd4Si4O16F", "space_group": "I-4", "property": "point defect", "of": {"defect": "F vacancy"}, "method": {"name": "HSE06 supercell at one k-point, with the atoms held where r²SCAN left them after a search in PBEsol, and corrected for its size", "program": "VASP 6.6.1, with our DFT code for the band gap and the permittivities, and pydefect 0.10.1 for the correction", "known_error": "Seven anion vacancies' levels were 0.5 eV from measured ones on average."}, "notes": ["Charges from +1 to −1 were calculated, in a supercell of 90 atoms whose images lie 11.8 Å apart. There, at one mean-value k-point, away from Γ, VASP relaxed six defect structures with PBEsol, and then, with r²SCAN, the best at each charge that the defect held. A relaxation stops, often at its first step in the second functional, once it is predicted to gain under 4 meV more in the first or 8 meV in the second, and that gain is counted. One that runs out of steps may have up to 50 meV left. The size correction (after Kumagai and Oba) uses a static permittivity of 10.3 to 16.3 by axis.", "The remaining notes are on the crystal's structure and ground state.", "Nd is calculated as trivalent, with its 4f electrons held in the core, so their moment and levels are left out. Its PAW file is pslibrary's, regenerated with an added f projector that was set by agreement with VASP.", "The gap in r²SCAN is usually too narrow, but the 4f levels that are left out, above all Pr's and Tb's, can really lie inside a wide gap, and make the real one narrower still."], "caution": "Some of these results are doubtful; see the notes after them.", "values": {"host_band_gap_eV": 6.32, "stable_charges": [1, 0, -1], "further_charges_may_be_stable": true, "transition_levels": [{"charges": "+1/0", "above_valence_band_eV": 4.98, "below_conduction_band_eV": 1.34}, {"charges": "0/-1", "above_valence_band_eV": 5.73, "below_conduction_band_eV": 0.6}]}, "structure": {"cell": {"a": 11.922, "c": 5.483}, "sites": [["Na", "2a", 0, 0, 0], ["Na", "8g", 0.0887, 0.3944, 0.4849], ["Nd", "8g", 0.1171, 0.8159, 0.4788], ["Si", "8g", 0.1016, 0.2476, 0.9905], ["O", "8g", 0.0362, 0.2155, 0.7396], ["O", "8g", 0.0464, 0.184, 0.2231], ["O", "8g", 0.106, 0.3835, 0.0293], ["O", "8g", 0.2021, 0.7697, 0.0532], ["F", "2b", 0, 0, 0.5]], "relaxed_in": "r²SCAN", "starting_structure": "a calculated one from the Materials Project"}, "ground_state": {"method": "r²SCAN", "program": "our DFT code", "energy_above_hull_meV_per_atom": 0, "magnetic_order_without_4f_moments": "none"}, "notes_on_the_results": {"notes": ["VASP then ran HSE06 on three of the defect's structures and on the perfect cell, with the atoms held. Those are the states that were stable in r²SCAN or might become so, and the hybrid hasn't tested any other charge. The valence-band top is the perfect cell's highest level, moved by r²SCAN's step from its k-point to the true top, and the gap of 6.3 eV is HSE06's by our DFT code. The 4f electrons of Nd are held in the core, so any band edge, level or trapping that they would bring is left out.", "As the Fermi level rises through the gap, the defect's charge goes from +1 to 0, then −1. (+1/0) lies 4.98 eV above the valence-band top and 1.34 eV below the conduction-band bottom. (0/−1) lies 5.73 eV above the valence-band top and 0.60 eV below the conduction-band bottom.", "Counting from the valence-band top, the study from r²SCAN's energies, in the same gap, has (+1/0) at 4.94 eV; (0/−1) at 5.74 eV.", "At a charge of +1, its 4 nearest Nd (at first 2.60 Å away) move about 0.1 Å outwards, its 8 nearest O (at first 2.72 to 2.92 Å away) move about 0.1 Å inwards, and its 2 nearest Na (at first 2.74 Å away) move about 0.25 Å outwards. At a charge of 0, with one unpaired electron and 72% of the atoms' spin on four Nd, its 4 nearest Nd (at first 2.60 Å away) move by under 0.05 Å on average, its 8 nearest O (at first 2.72 to 2.92 Å away) move by under 0.05 Å on average, and its 2 nearest Na (at first 2.74 Å away) move about 0.1 Å outwards. At a charge of −1, its 4 nearest Nd (at first 2.60 Å away) move about 0.05 Å inwards, its 8 nearest O (at first 2.72 to 2.92 Å away) move about 0.05 Å outwards, and its 2 nearest Na (at first 2.74 Å away) move about 0.05 Å inwards.", "The study in r²SCAN has these doubts, which the hybrid hasn't tested. With the Fermi level at the conduction-band bottom, O on F's site and a distant vacancy of O together cost 0.5 eV less, so there this vacancy may turn into such a pair.", "HSE06 often makes so wide a gap too narrow, by a few tenths of an eV or, in the widest, by over 2 eV, so levels may lie further from one edge or both than is given, and one just inside the true gap may be missed."]}, "run_times": {"this_property": ["Our DFT code, r²SCAN single point (30 atoms, 24 k-points): 17 s on 4 vCPUs (AMD EPYC).", "Our DFT code, HSE06 single point with band energies (30 atoms, 24 k-points, bands at 1 k-point): 2.0 min on 16 vCPUs (AMD EPYC).", "Our DFT code, r²SCAN single point with band energies (30 atoms, 81 k-points, bands at 4 k-points): 13 s on 16 vCPUs (AMD EPYC).", "Our DFT code, r²SCAN DFPT Γ-point phonons, permittivity and Born charges with their ground state (30 atoms, 24 k-points): 16 min on 16 vCPUs (AMD EPYC).", "pydefect, finite-size charge corrections, 7 runs: 2 to 3 s each on 4 vCPUs (AMD EPYC), summing to 17 s.", "Its runs, timed or not, include those on the perfect crystal, and the semilocal search for the defect's structures."]}}